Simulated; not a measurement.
{"material": "amorphous SiO₂/largely crystalline HfO₂ with an oxide layer of 75% Rb and 25% Ga", "family": "dipole layers between amorphous silica and largely crystalline hafnia", "design": {"dopant": "Ga", "codopant": "Rb", "share": 75}, "added_cations_1e14_per_cm2": {"Ga": 1.81, "Rb": 5.44}, "method": "Learned potentials made this structure. NEP89 quenched the two films, and PET-MAD relaxed them, and then, with every mass set to 25 u, melted the middle of the stack at 5000 K, held it at 3200 K for 4.5 ps, cooled it to 1400 K in 9 ps and then to 100 K, and relaxed it. r²SCAN in our DFT code at 500 eV (PAW, Γ point, dipole correction) then relaxed it for up to 12 steps, towards 0.12 eV/Å. Atoms tagged 0 stayed where the potentials put them, and those tagged 2 moved as one body. The undoped stacks' and crystalline oxides' values were calculated beforehand in our DFT code, with the same PAW files. A threshold shift is the vacuum step of a blank, which is the same stack with a layer of HfO₂, less this stack's.", "check_against_measurements": {"summary": "This method missed its check against measured shifts twice. At first, against the stack with no layer, only three of La, Al, Y, Mg and Sc had the right sign, where four were asked. The blank was brought in after that, and Ti, Ta, Sr and three lanthanides were tried, the last with Y standing in for them in the melt. Differences between layers were then 0.32 V off (root mean square), where 0.25 was allowed and predicting no change gives 0.44. Against the blank, ten of the 11 shifts were too negative, and two of the three measured as positive weren't reproduced. The most negative shift was about twice the largest reported for it, and for the four new elements with negative measured shifts, differences were no better than predicting none. So the check supports a large change's direction, and not its size. Most measured doses are unknown, and two values are inferred from abstracts. The other elements, and the gap, thickness and energy, are unchecked.", "properties": {"threshold shift": {"bar": "missed, with differences between layers 0.32 V off, where 0.25 was allowed and predicting no change gives 0.44, and two of three measured positive shifts not reproduced", "least_change_taken_as_resolved": "0.75 V"}}}, "limits": "There is no silicon channel, gate metal or fixed charge, and the layer was put at the interface by hand. The potentials have no explicit long-range electrostatics. PET-MAD's energies favour large dipoles more than r²SCAN's do, so it probably exaggerates differences between layers. The slab's free faces can set its gap. The melt's height is fixed by an assumed volume for each oxide, which the added thickness mostly repeats.", "zero_of_the_shifts": "The blank only adds HfO₂ to HfO₂, which should shift nothing, yet its vacuum step lies 0.26 ± 0.05 V from that of the stack with no layer, for an unknown cause. So the zero of these shifts is unsure by about that much, and those from the blank were mostly more negative than the measured ones.", "cells": 125, "threshold_shift_V": {"mean": -1.394, "standard_error": 0.114}, "added_thickness_angstrom": {"mean": 2.708, "standard_error": 0.028}, "slab_gap_r2SCAN_plus_HSE06_opening_eV": {"mean": 4.183, "standard_error": 0.071}, "energy_per_cation_from_crystalline_oxide_eV": {"mean": -1.465, "standard_error": 0.03}, "single_cells_shifts_V": [-1.61, -3.23, -0.44, -0.81, -4.79, -0.43, -2.26, -0.81, -2.73, -1.45, -4.25, -2.37, -1.18, -2.89, -1.39, -1.83, -1.66, -1.76, -1.59, -1.98, -1.84, -0.64, -1.08, -0.38, -2.24, 0.5, -1.18, -2.31, -0.12, -0.64, -2.39, -4.51, 0.78, -0.95, -1.89, -1.65, -0.73, -0.38, -2.98, -0.34, -1.03, -0.03, -3.36, -4.4, -0.79, -0.01, -2.11, -1.41, -0.57, -0.57, -0.52, -2.54, -0.86, -1.11, -1.3, -1.14, -2.24, -0.37, -0.86, -1.28, -2.24, -0.91, -2.51, -1.45, 0.51, -0.71, -1.3, -1.85, -1.21, -0.31, -4.24, 0.6, -0.01, -2.96, -3.01, 0.13, -0.51, -3.13, -2.21, -2.62, 2.52, -1.58, -2.36, -1.4, 0.01, -1.53, -3.28, -2.76, -0.69, 0.16, -1.2, -1.78, -0.75, -2.78, -1.38, 0.77, 0.91, -2.52, -2.43, -0.91, 0.16, -2.58, -2.09, -0.32, -1.37, -0.15, 0.84, -0.13, -2.53, -1.56, -1.78, -1.1, 1.0, -1.86, -1.72, -1.06, -1.77, 0.08, 0.07, -0.6, -2.42, -2.36, -4.38, -0.44, -2.27], "report": "Means over 125 cells, each ± its standard error. Learned potentials melted, quenched and relaxed them, and r²SCAN relaxed their middles further.\nLeft out: 3 because an atom of the melt reached an outer face.\nThreshold shift from the blank: −1.39 ± 0.11 V. Single cells scatter by 1.28 V, with quartiles of −2.26, −1.37 and −0.52 V.\nThat is a dipole of −0.51 ± 0.04 D for each added cation, counted positive where the hafnia's side is positive.\nFrom the stack with no layer, the shift would be −1.13 ± 0.12 V. The check against measurements didn't settle which zero is better.\nFormal ionic charges on the same atoms, with no electronic screening, would give −1.82 ± 0.34 V from the blank.\nIn 4 of the cells, HSE06 at fixed atoms moves the shift by −0.04 ± 0.02 V. That isn't included.\nNo measured shift was compared for Ga.\nNo measured shift was compared for Rb.\nGa: effective coordination number 4.0, with Ga–O bonds of 1.86 Å. Of its oxygens, 31% also bind Si and 67% Hf. Its depths have a standard deviation of 1.8 Å.\nRb: effective coordination number 5.6, with Rb–O bonds of 2.92 Å. Of its oxygens, 59% also bind Si and 46% Hf. Its depths have a standard deviation of 2.0 Å.\nAgainst the stack with no layer, Si–O–Si bridges change by +1.0 ± 0.2 a cell, and oxygens on just one Si by −1.8 ± 0.3. Against the blank, whose HfO₂ itself opens about two bridges, they change by +3.1 ± 0.2 and −5.9 ± 0.3.\nThickness added to the stack with no layer: +2.71 ± 0.03 Å. The melt was held 2.64 Å taller, by an assumed 36.4 Å³ for each added cation with its oxygen, so this thickness mostly repeats an input.\nGap of the whole slab: 4.18 ± 0.07 eV, against 5.09 in the blank. It is r²SCAN's mean of 3.18 eV, plus the 1.00 eV that HSE06 adds in 4 of the cells.\nIn r²SCAN the highest filled state lies 94% on O, with 21% in the two unmelted outer layers. In r²SCAN the lowest empty state lies 56% on O, 17% on Hf, 15% on Si, 9% on Rb, with 46% in the two unmelted outer layers. A state's shares are as our DFT code divides it among the atoms, and another division would give other shares.\nEnergy to take in a cation from Ga₂O₃ (space group 12, relaxed in r²SCAN in VASP) and Rb₂O (space group 225, relaxed in r²SCAN in VASP): −1.47 ± 0.03 eV. It includes what the fast quench leaves in the glass.\nr²SCAN's root mean square force on the melted atoms was 0.32 eV/Å before it relaxed them. The largest force left in a cell has a median of 0.09 eV/Å, and is at most 1.27.", "run_times": ["melt and quench of 2 cells with the learned potential PET-MAD, 64 runs (158 atoms): 2,617 to 5,335 s each on 4 vCPUs (AMD EPYC, Intel Xeon).", "r²SCAN relaxation in our DFT code, 125 runs (158 atoms): 124 to 1,173 s each on 16 vCPUs (AMD EPYC, Intel Xeon).", "HSE06 single point in our DFT code, 4 runs (158 atoms): 615 to 832 s each on 16 vCPUs (Intel Xeon)."]}